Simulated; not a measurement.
{"material": "amorphous Zr₀.₉Er₀.₁O₁.₆₇N₀.₁₉ on GaN", "family": "amorphous insulators on GaN and silicon carbide", "design": {"channel": "GaN", "host": "Zr", "guest": "Er", "share": 0.1, "nitrogen": 0.1}, "what": "one periodic stack of amorphous Zr₀.₉Er₀.₁O₁.₆₇N₀.₁₉ and GaN(0001), with two interfaces", "formula": "Er4Ga120Zr34H18N128O71", "method": "Quenched from the melt with the learned potential PET-MAD, and partly relaxed in r²SCAN (our DFT code) with the channel's inner planes held. The barriers use this stack's line-up, HSE06 edges for the channel, and dielectric-dependent PBE0 edges for the vibrating glass. The channel is two mirrored halves, whose backs are capped with hydrogen and face each other across a gap.", "check_against_measurements": {"summary": "Barriers for holes were compared with 18 photoemission values from three groups, mostly of simple oxides on GaN. A change of insulator within one group's values was 0.63 eV off, against 1.03 eV for predicting no change, but among the metal oxides alone it was hardly better than predicting no change. Barriers for electrons failed the same check (1.6 eV off, no better than no change), and oxynitrides, the interface's own dipole and the other properties are unchecked.", "properties": {"barrier for holes": {"bar": "missed, with an error in a change of 0.63 eV, where 0.5 was allowed and predicting no change gives 1.03", "least_change_taken_as_resolved": "0.65 eV"}}, "failed": {"barrier for electrons": "an error in a change of 1.63 eV, against a bar of 0.50 and 1.60 for predicting no change"}}, "known_limit": "Against 12 measured cases on GaN and SiC, ten of this method's conduction edges were within about 0.8 eV, as often high as low. MgO's was about 3 eV too low, and that of an oxide of Al and Ti 1.5 eV too high. So a change in the barrier for electrons between insulators was no better than predicting none. Where our DFT code holds a lanthanide's 4f shell in the core, it uses pslibrary's PAW files with an added f projector. That projector was set by agreement with VASP, so a repeat in VASP isn't wholly independent.", "caveats": ["The learned potential treated Er as Y. DFT has Er with its 4f shell in the core, so the edges leave out any 4f levels.", "By our own rule, a cell is partly crystallised if its cations' strongest Bragg peak is over half a perfect crystal's. Glassy ones have 0.15 to 0.4 of it, and some lie between.", "The hybrid's gaps of these glasses can miss those of real films by about 2 eV either way. Silica's is 9.9 eV against a measured 8.9 (Afanas'ev and Stesmans, 2000), and MgO's barriers on GaN are 2.3 eV for holes and 0.1 for electrons, against a measured 1.2 and 2.8 (Supardan and colleagues, 2019)."], "against_photoemission": "This very pair wasn't compared. In the check's ZrO₂ on GaN, the insulator's conduction edge over the channel's valence edge is 0.32 eV below one group's measured value, and the barrier for holes is 0.75 eV above one group's measured value. Nitrogen moves the valence edge, and this design may miss by another amount.", "quench_ps": 13.8, "partly_crystallised": false, "strongest_bragg_peak_of_the_cations": 0.319, "barriers_ev": {"electrons": 0.652, "holes": 0.791}, "r2scan_gap_at_one_k_point_ev": 2.224, "largest_force_left_ev_angstrom": 0.569, "structure_from_learned_potential": {"lattice_angstrom": [[9.567, 5.524, 0.0], [-9.567, 5.524, 0.0], [0.0, 0.0, 45.433]], "sites_fractional": [["Ga", 0.0009, 0.4979, 0.6163], ["Ga", 0.171, 0.832, 0.6176], ["Ga", 0.0019, 0.9969, 0.6167], ["Ga", 0.1676, 0.3322, 0.6187], ["Ga", 0.3342, 0.6666, 0.6171], ["Ga", 0.3366, 0.165, 0.6189], ["Ga", 0.4958, 0.4951, 0.6187], ["Ga", 0.6686, 0.8314, 0.618], ["Ga", 0.5066, 0.0016, 0.6215], ["Ga", 0.67, 0.3314, 0.6144], ["Ga", 0.834, 0.665, 0.6168], ["Ga", 0.8376, 0.165, 0.6146], ["N", 0.1686, 0.666, 0.6029], ["N", 0.3391, 0.999, 0.6045], ["N", 0.1694, 0.1659, 0.6043], ["N", 0.3325, 0.4985, 0.6041], ["N", 0.5019, 0.8347, 0.6043], ["N", 0.5008, 0.3318, 0.6036], ["N", 0.664, 0.662, 0.604], ["N", 0.8349, 0.9958, 0.6028], ["N", 0.6681, 0.1625, 0.6028], ["N", 0.836, 0.5005, 0.6024], ["N", 0.0033, 0.8313, 0.6036], ["N", 0.0042, 0.3329, 0.6026], ["Ga", 0.1672, 0.667, 0.5603], ["Ga", 0.3349, 0.0, 0.5613], ["Ga", 0.1675, 0.1669, 0.5609], ["Ga", 0.3332, 0.4998, 0.5608], ["Ga", 0.5003, 0.8344, 0.5612], ["Ga", 0.4993, 0.3331, 0.5605], ["Ga", 0.6658, 0.6658, 0.5608], ["Ga", 0.8332, 0.9987, 0.56], ["Ga", 0.6657, 0.1648, 0.5601], ["Ga", 0.8342, 0.5006, 0.5598], ["Ga", 0.0009, 0.8331, 0.5604], ["Ga", 0.0013, 0.3338, 0.56], ["N", 0.0, 0.5, 0.5463], ["N", 0.1667, 0.8333, 0.5463], ["N", 0.0, 0.0, 0.5463], ["N", 0.1667, 0.3333, 0.5463], ["N", 0.3333, 0.6667, 0.5463], ["N", 0.3333, 0.1667, 0.5463], ["N", 0.5, 0.5, 0.5463], ["N", 0.6667, 0.8333, 0.5463], ["N", 0.5, 0.0, 0.5463], ["N", 0.6667, 0.3333, 0.5463], ["N", 0.8333, 0.6667, 0.5463], ["N", 0.8333, 0.1667, 0.5463], ["Ga", 0.0, 0.5, 0.5032], ["Ga", 0.1667, 0.8333, 0.5032], ["Ga", 0.0, 0.0, 0.5032], ["Ga", 0.1667, 0.3333, 0.5032], ["Ga", 0.3333, 0.6667, 0.5032], ["Ga", 0.3333, 0.1667, 0.5032], ["Ga", 0.5, 0.5, 0.5032], ["Ga", 0.6667, 0.8333, 0.5032], ["Ga", 0.5, 0.0, 0.5032], ["Ga", 0.6667, 0.3333, 0.5032], ["Ga", 0.8333, 0.6667, 0.5032], ["Ga", 0.8333, 0.1667, 0.5032], ["N", 0.1667, 0.6667, 0.4891], ["N", 0.3333, 1.0, 0.4891], ["N", 0.1667, 0.1667, 0.4891], ["N", 0.3333, 0.5, 0.4891], ["N", 0.5, 0.8333, 0.4891], ["N", 0.5, 0.3333, 0.4891], ["N", 0.6667, 0.6667, 0.4891], ["N", 0.8333, 1.0, 0.4891], ["N", 0.6667, 0.1667, 0.4891], ["N", 0.8333, 0.5, 0.4891], ["N", 0.0, 0.8333, 0.4891], ["N", 1.0, 0.3333, 0.4891], ["Ga", 0.1667, 0.6667, 0.4461], ["Ga", 0.3333, 1.0, 0.4461], ["Ga", 0.1667, 0.1667, 0.4461], ["Ga", 0.3333, 0.5, 0.4461], ["Ga", 0.5, 0.8333, 0.4461], ["Ga", 0.5, 0.3333, 0.4461], ["Ga", 0.6667, 0.6667, 0.4461], ["Ga", 0.8333, 1.0, 0.4461], ["Ga", 0.6667, 0.1667, 0.4461], ["Ga", 0.8333, 0.5, 0.4461], ["Ga", 0.0, 0.8333, 0.4461], ["Ga", 1.0, 0.3333, 0.4461], ["N", 0.0, 0.5, 0.432], ["N", 0.1667, 0.8333, 0.432], ["N", 0.0, 0.0, 0.432], ["N", 0.1667, 0.3333, 0.432], ["N", 0.3333, 0.6667, 0.432], ["N", 0.3333, 0.1667, 0.432], ["N", 0.5, 0.5, 0.432], ["N", 0.6667, 0.8333, 0.432], ["N", 0.5, 0.0, 0.432], ["N", 0.6667, 0.3333, 0.432], ["N", 0.8333, 0.6667, 0.432], ["N", 0.8333, 0.1667, 0.432], ["Ga", 0.0, 0.5, 0.3889], ["Ga", 0.1667, 0.8333, 0.3889], ["Ga", 0.0, 0.0, 0.3889], ["Ga", 0.1667, 0.3333, 0.3889], ["Ga", 0.3333, 0.6667, 0.3889], ["Ga", 0.3333, 0.1667, 0.3889], ["Ga", 0.5, 0.5, 0.3889], ["Ga", 0.6667, 0.8333, 0.3889], ["Ga", 0.5, 0.0, 0.3889], ["Ga", 0.6667, 0.3333, 0.3889], ["Ga", 0.8333, 0.6667, 0.3889], ["Ga", 0.8333, 0.1667, 0.3889], ["N", 0.1667, 0.6667, 0.3748], ["N", 0.3333, 1.0, 0.3748], ["N", 0.1667, 0.1667, 0.3748], ["N", 0.3333, 0.5, 0.3748], ["N", 0.5, 0.8333, 0.3748], ["N", 0.5, 0.3333, 0.3748], ["N", 0.6667, 0.6667, 0.3748], ["N", 0.8333, 1.0, 0.3748], ["N", 0.6667, 0.1667, 0.3748], ["N", 0.8333, 0.5, 0.3748], ["N", 0.0, 0.8333, 0.3748], ["N", 1.0, 0.3333, 0.3748], ["H", 0.3333, 1.0, 0.3524], ["H", 0.1667, 0.1667, 0.3524], ["H", 0.3333, 0.5, 0.3524], ["H", 0.5, 0.8333, 0.3524], ["H", 0.6667, 0.6667, 0.3524], ["H", 0.6667, 0.1667, 0.3524], ["H", 0.8333, 0.5, 0.3524], ["H", 0.0, 0.8333, 0.3524], ["H", 1.0, 0.3333, 0.3524], ["Ga", 0.9971, 0.5, 0.0004], ["Ga", 0.167, 0.8346, 0.9975], ["Ga", 0.9948, 0.9979, 0.999], ["Ga", 0.1633, 0.3343, 0.0008], ["Ga", 0.334, 0.6746, 0.997], ["Ga", 0.3301, 0.1663, 0.0001], ["Ga", 0.4962, 0.5003, 0.0014], ["Ga", 0.6626, 0.8318, 0.002], ["Ga", 0.5012, 0.0033, 0.9992], ["Ga", 0.6678, 0.3419, 0.0007], ["Ga", 0.8314, 0.6689, 0.0002], ["Ga", 0.8313, 0.1663, 0.0012], ["N", 0.1649, 0.6682, 0.0128], ["N", 0.3308, 0.0002, 0.0134], ["N", 0.1634, 0.1659, 0.0135], ["N", 0.3304, 0.504, 0.0132], ["N", 0.4982, 0.8365, 0.0144], ["N", 0.4957, 0.3329, 0.0143], ["N", 0.6643, 0.6648, 0.0147], ["N", 0.8317, 0.9999, 0.0148], ["N", 0.6671, 0.1729, 0.0138], ["N", 0.8328, 0.5047, 0.0146], ["N", 0.9999, 0.8341, 0.0131], ["N", 0.9982, 0.3332, 0.0147], ["Ga", 0.1671, 0.6674, 0.0562], ["Ga", 0.3327, 0.9995, 0.0566], ["Ga", 0.1662, 0.1663, 0.0569], ["Ga", 0.3328, 0.5013, 0.0567], ["Ga", 0.4992, 0.8335, 0.057], ["Ga", 0.4993, 0.3329, 0.0574], ["Ga", 0.6669, 0.6665, 0.0576], ["Ga", 0.8337, 0.0001, 0.0574], ["Ga", 0.6665, 0.1672, 0.057], ["Ga", 0.8335, 0.5007, 0.0574], ["Ga", 0.0007, 0.8336, 0.0565], ["Ga", 0.9998, 0.3333, 0.0574], ["N", 0.0, 0.5, 0.0713], ["N", 0.1667, 0.8333, 0.0713], ["N", 0.0, 0.0, 0.0713], ["N", 0.1667, 0.3333, 0.0713], ["N", 0.3333, 0.6667, 0.0713], ["N", 0.3333, 0.1667, 0.0713], ["N", 0.5, 0.5, 0.0713], ["N", 0.6667, 0.8333, 0.0713], ["N", 0.5, 0.0, 0.0713], ["N", 0.6667, 0.3333, 0.0713], ["N", 0.8333, 0.6667, 0.0713], ["N", 0.8333, 0.1667, 0.0713], ["Ga", 0.0, 0.5, 0.1143], ["Ga", 0.1667, 0.8333, 0.1143], ["Ga", 0.0, 0.0, 0.1143], ["Ga", 0.1667, 0.3333, 0.1143], ["Ga", 0.3333, 0.6667, 0.1143], ["Ga", 0.3333, 0.1667, 0.1143], ["Ga", 0.5, 0.5, 0.1143], ["Ga", 0.6667, 0.8333, 0.1143], ["Ga", 0.5, 0.0, 0.1143], ["Ga", 0.6667, 0.3333, 0.1143], ["Ga", 0.8333, 0.6667, 0.1143], ["Ga", 0.8333, 0.1667, 0.1143], ["N", 0.1667, 0.6667, 0.1284], ["N", 0.3333, 1.0, 0.1284], ["N", 0.1667, 0.1667, 0.1284], ["N", 0.3333, 0.5, 0.1284], ["N", 0.5, 0.8333, 0.1284], ["N", 0.5, 0.3333, 0.1284], ["N", 0.6667, 0.6667, 0.1284], ["N", 0.8333, 1.0, 0.1284], ["N", 0.6667, 0.1667, 0.1284], ["N", 0.8333, 0.5, 0.1284], ["N", 0.0, 0.8333, 0.1284], ["N", 1.0, 0.3333, 0.1284], ["Ga", 0.1667, 0.6667, 0.1715], ["Ga", 0.3333, 1.0, 0.1715], ["Ga", 0.1667, 0.1667, 0.1715], ["Ga", 0.3333, 0.5, 0.1715], ["Ga", 0.5, 0.8333, 0.1715], ["Ga", 0.5, 0.3333, 0.1715], ["Ga", 0.6667, 0.6667, 0.1715], ["Ga", 0.8333, 1.0, 0.1715], ["Ga", 0.6667, 0.1667, 0.1715], ["Ga", 0.8333, 0.5, 0.1715], ["Ga", 0.0, 0.8333, 0.1715], ["Ga", 1.0, 0.3333, 0.1715], ["N", 0.0, 0.5, 0.1856], ["N", 0.1667, 0.8333, 0.1856], ["N", 0.0, 0.0, 0.1856], ["N", 0.1667, 0.3333, 0.1856], ["N", 0.3333, 0.6667, 0.1856], ["N", 0.3333, 0.1667, 0.1856], ["N", 0.5, 0.5, 0.1856], ["N", 0.6667, 0.8333, 0.1856], ["N", 0.5, 0.0, 0.1856], ["N", 0.6667, 0.3333, 0.1856], ["N", 0.8333, 0.6667, 0.1856], ["N", 0.8333, 0.1667, 0.1856], ["Ga", 0.0, 0.5, 0.2287], ["Ga", 0.1667, 0.8333, 0.2287], ["Ga", 0.0, 0.0, 0.2287], ["Ga", 0.1667, 0.3333, 0.2287], ["Ga", 0.3333, 0.6667, 0.2287], ["Ga", 0.3333, 0.1667, 0.2287], ["Ga", 0.5, 0.5, 0.2287], ["Ga", 0.6667, 0.8333, 0.2287], ["Ga", 0.5, 0.0, 0.2287], ["Ga", 0.6667, 0.3333, 0.2287], ["Ga", 0.8333, 0.6667, 0.2287], ["Ga", 0.8333, 0.1667, 0.2287], ["N", 0.1667, 0.6667, 0.2427], ["N", 0.3333, 1.0, 0.2427], ["N", 0.1667, 0.1667, 0.2427], ["N", 0.3333, 0.5, 0.2427], ["N", 0.5, 0.8333, 0.2427], ["N", 0.5, 0.3333, 0.2427], ["N", 0.6667, 0.6667, 0.2427], ["N", 0.8333, 1.0, 0.2427], ["N", 0.6667, 0.1667, 0.2427], ["N", 0.8333, 0.5, 0.2427], ["N", 0.0, 0.8333, 0.2427], ["N", 1.0, 0.3333, 0.2427], ["H", 0.3333, 1.0, 0.2652], ["H", 0.1667, 0.1667, 0.2652], ["H", 0.3333, 0.5, 0.2652], ["H", 0.5, 0.8333, 0.2652], ["H", 0.6667, 0.6667, 0.2652], ["H", 0.6667, 0.1667, 0.2652], ["H", 0.8333, 0.5, 0.2652], ["H", 0.0, 0.8333, 0.2652], ["H", 1.0, 0.3333, 0.2652], ["O", 0.8546, 0.1737, 0.6552], ["Zr", 0.9726, 0.4346, 0.8108], ["O", 0.136, 0.0066, 0.9038], ["O", 0.3322, 0.6701, 0.6588], ["O", 0.8499, 0.8581, 0.9079], ["N", 0.2541, 0.7864, 0.8883], ["O", 0.7018, 0.3316, 0.7122], ["Zr", 0.3937, 0.8603, 0.9294], ["O", 0.8559, 0.1779, 0.7095], ["Zr", 0.9958, 0.1468, 0.6835], ["N", 0.9109, 0.966, 0.7145], ["N", 0.9856, 0.9892, 0.9567], ["Zr", 0.1494, 0.1575, 0.936], ["O", 0.5647, 0.3623, 0.9041], ["N", 0.5001, 0.0262, 0.9583], ["N", 0.1372, 0.4232, 0.7953], ["O", 0.2681, 0.2782, 0.8161], ["Zr", 0.7953, 0.9703, 0.9361], ["O", 0.4795, 0.3938, 0.7178], ["Zr", 0.9043, 0.6294, 0.745], ["Zr", 0.711, 0.1955, 0.6805], ["O", 0.5947, 0.8896, 0.7259], ["O", 0.9928, 0.8206, 0.7598], ["Er", 0.3766, 0.5132, 0.8098], ["O", 0.3577, 0.5011, 0.7578], ["Zr", 0.6778, 0.4749, 0.8095], ["O", 0.3298, 0.1769, 0.9571], ["O", 0.1693, 0.2222, 0.7128], ["Zr", 0.6245, 0.2371, 0.8722], ["O", 0.2662, 0.3137, 0.9033], ["O", 0.1822, 0.0618, 0.7829], ["Zr", 0.4378, 0.4005, 0.8743], ["O", 0.9994, 0.6659, 0.7058], ["O", 0.5942, 0.6399, 0.7847], ["O", 0.7055, 0.4965, 0.7594], ["O", 0.9389, 0.6402, 0.9047], ["O", 0.3042, 0.4782, 0.8595], ["O", 0.4371, 0.0913, 0.726], ["O", 0.7485, 0.3279, 0.7915], ["O", 0.9797, 0.1715, 0.9102], ["Zr", 0.3212, 0.4174, 0.6934], ["Zr", 0.1989, 0.5464, 0.7564], ["Zr", 0.5078, 0.8048, 0.684], ["O", 0.9556, 0.4582, 0.9616], ["O", 0.3419, 0.1461, 0.6589], ["O", 0.1613, 0.3273, 0.9591], ["Zr", 0.356, 0.1517, 0.8092], ["O", 0.3211, 0.7475, 0.7666], ["Er", 0.3237, 0.5143, 0.9342], ["O", 0.7476, 0.8505, 0.8574], ["O", 0.9405, 0.9558, 0.8183], ["O", 0.7051, 0.9495, 0.7865], ["O", 0.65, 0.3711, 0.9598], ["O", 0.4748, 0.0727, 0.7844], ["Zr", 0.3311, 0.002, 0.6851], ["Zr", 0.0965, 0.0393, 0.7407], ["O", 0.7604, 0.6636, 0.7153], ["O", 0.5147, 0.7331, 0.8317], ["Zr", 0.2666, 0.9672, 0.8737], ["Zr", 0.0605, 0.1791, 0.8061], ["O", 0.0429, 0.6319, 0.8299], ["Zr", 0.6825, 0.117, 0.8031], ["O", 0.1056, 0.4674, 0.9087], ["O", 0.1654, 0.3177, 0.6602], ["O", 0.5773, 0.8864, 0.9072], ["O", 0.7425, 0.2603, 0.909], ["O", 0.6572, 0.828, 0.6582], ["O", 0.4948, 0.5044, 0.9597], ["Er", 0.6577, 0.4775, 0.6826], ["O", 0.0196, 0.5065, 0.6562], ["Zr", 0.5995, 0.2669, 0.7517], ["O", 0.4432, 0.0712, 0.901], ["Zr", 0.7158, 0.8021, 0.8124], ["O", 0.9845, 0.1199, 0.7641], ["N", 0.5286, 0.0148, 0.6655], ["O", 0.1427, 0.9491, 0.7068], ["O", 0.4693, 0.4616, 0.6594], ["N", 0.3427, 0.6983, 0.9556], ["O", 0.7287, 0.399, 0.8457], ["Zr", 0.0627, 0.6209, 0.8757], ["O", 0.0574, 0.1576, 0.8539], ["O", 0.8177, 0.6798, 0.8111], ["O", 0.4999, 0.3219, 0.7856], ["O", 0.1808, 0.8261, 0.659], ["O", 0.8883, 0.2094, 0.8137], ["Zr", 0.7978, 0.0319, 0.7417], ["O", 0.6718, 0.8278, 0.9619], ["Zr", 0.1136, 0.337, 0.8763], ["Zr", 0.511, 0.191, 0.9387], ["O", 0.6735, 0.1232, 0.7534], ["O", 0.2687, 0.9604, 0.8293], ["O", 0.832, 0.1507, 0.9599], ["O", 0.4747, 0.623, 0.7062], ["O", 0.3371, 0.8254, 0.7077], ["Zr", 0.4507, 0.9287, 0.7469], ["O", 0.1847, 0.5063, 0.7111], ["O", 0.988, 0.9863, 0.6579], ["O", 0.5396, 0.4917, 0.8364], ["O", 0.6099, 0.0935, 0.8437], ["N", 0.534, 0.5866, 0.9008], ["Zr", 0.1504, 0.6399, 0.6832], ["O", 0.8244, 0.6708, 0.9579], ["O", 0.161, 0.8375, 0.9558], ["O", 0.4227, 0.2091, 0.8552], ["O", 0.0445, 0.8454, 0.86], ["O", 0.8263, 0.6672, 0.6574], ["Er", 0.0512, 0.8268, 0.8097], ["Zr", 0.9965, 0.81, 0.9325], ["Zr", 0.9556, 0.9566, 0.8692], ["O", 0.0054, 0.4167, 0.8565], ["Zr", 0.9386, 0.8192, 0.6882], ["O", 0.6925, 0.3331, 0.6548], ["Zr", 0.5574, 0.7513, 0.8757], ["Zr", 0.6484, 0.5365, 0.9332], ["O", 0.0081, 0.5491, 0.7675], ["Zr", 0.5576, 0.5721, 0.7422], ["Zr", 0.9215, 0.3224, 0.9322]]}, "structure_after_r2scan": {"lattice_angstrom": [[9.567, 5.524, 0.0], [-9.567, 5.524, 0.0], [0.0, 0.0, 45.433]], "sites_fractional": [["Ga", 0.0026, 0.5012, 0.6168], ["Ga", 0.1728, 0.8358, 0.6179], ["Ga", 0.0027, 0.001, 0.617], ["Ga", 0.1698, 0.3361, 0.6187], ["Ga", 0.3363, 0.6705, 0.6175], ["Ga", 0.3375, 0.1682, 0.6188], ["Ga", 0.4984, 0.4984, 0.619], ["Ga", 0.6696, 0.8346, 0.6181], ["Ga", 0.5084, 0.006, 0.6219], ["Ga", 0.6711, 0.3356, 0.6148], ["Ga", 0.8363, 0.6693, 0.6174], ["Ga", 0.8385, 0.1683, 0.6149], ["N", 0.1702, 0.6692, 0.6032], ["N", 0.3404, 0.0023, 0.6045], ["N", 0.1704, 0.1693, 0.6043], ["N", 0.335, 0.5022, 0.6044], ["N", 0.5033, 0.8382, 0.6045], ["N", 0.502, 0.3349, 0.6036], ["N", 0.6661, 0.6654, 0.6042], ["N", 0.836, 0.9993, 0.603], ["N", 0.6698, 0.1671, 0.6031], ["N", 0.8379, 0.5044, 0.6028], ["N", 0.0049, 0.8354, 0.6039], ["N", 0.0058, 0.3363, 0.6029], ["Ga", 0.1674, 0.6674, 0.5605], ["Ga", 0.3352, 0.0004, 0.5614], ["Ga", 0.1675, 0.1673, 0.561], ["Ga", 0.3335, 0.5003, 0.5609], ["Ga", 0.5005, 0.835, 0.5613], ["Ga", 0.4995, 0.3335, 0.5606], ["Ga", 0.6661, 0.6662, 0.561], ["Ga", 0.8333, 0.9992, 0.5602], ["Ga", 0.6657, 0.1653, 0.5603], ["Ga", 0.8344, 0.5011, 0.5601], ["Ga", 0.001, 0.8335, 0.5606], ["Ga", 0.0015, 0.3343, 0.5602], ["N", 0.0, 0.5, 0.5463], ["N", 0.1667, 0.8333, 0.5463], ["N", 0.0, 0.0, 0.5463], ["N", 0.1667, 0.3333, 0.5463], ["N", 0.3333, 0.6667, 0.5463], ["N", 0.3333, 0.1667, 0.5463], ["N", 0.5, 0.5, 0.5463], ["N", 0.6667, 0.8333, 0.5463], ["N", 0.5, 0.0, 0.5463], ["N", 0.6667, 0.3333, 0.5463], ["N", 0.8333, 0.6667, 0.5463], ["N", 0.8333, 0.1667, 0.5463], ["Ga", 0.0, 0.5, 0.5032], ["Ga", 0.1667, 0.8333, 0.5032], ["Ga", 0.0, 0.0, 0.5032], ["Ga", 0.1667, 0.3333, 0.5032], ["Ga", 0.3333, 0.6667, 0.5032], ["Ga", 0.3333, 0.1667, 0.5032], ["Ga", 0.5, 0.5, 0.5032], ["Ga", 0.6667, 0.8333, 0.5032], ["Ga", 0.5, 0.0, 0.5032], ["Ga", 0.6667, 0.3333, 0.5032], ["Ga", 0.8333, 0.6667, 0.5032], ["Ga", 0.8333, 0.1667, 0.5032], ["N", 0.1667, 0.6667, 0.4891], ["N", 0.3333, 1.0, 0.4891], ["N", 0.1667, 0.1667, 0.4891], ["N", 0.3333, 0.5, 0.4891], ["N", 0.5, 0.8333, 0.4891], ["N", 0.5, 0.3333, 0.4891], ["N", 0.6667, 0.6667, 0.4891], ["N", 0.8333, 1.0, 0.4891], ["N", 0.6667, 0.1667, 0.4891], ["N", 0.8333, 0.5, 0.4891], ["N", 0.0, 0.8333, 0.4891], ["N", 1.0, 0.3333, 0.4891], ["Ga", 0.1667, 0.6667, 0.4461], ["Ga", 0.3333, 1.0, 0.4461], ["Ga", 0.1667, 0.1667, 0.4461], ["Ga", 0.3333, 0.5, 0.4461], ["Ga", 0.5, 0.8333, 0.4461], ["Ga", 0.5, 0.3333, 0.4461], ["Ga", 0.6667, 0.6667, 0.4461], ["Ga", 0.8333, 1.0, 0.4461], ["Ga", 0.6667, 0.1667, 0.4461], ["Ga", 0.8333, 0.5, 0.4461], ["Ga", 0.0, 0.8333, 0.4461], ["Ga", 1.0, 0.3333, 0.4461], ["N", 0.0, 0.5, 0.432], ["N", 0.1667, 0.8333, 0.432], ["N", 0.0, 0.0, 0.432], ["N", 0.1667, 0.3333, 0.432], ["N", 0.3333, 0.6667, 0.432], ["N", 0.3333, 0.1667, 0.432], ["N", 0.5, 0.5, 0.432], ["N", 0.6667, 0.8333, 0.432], ["N", 0.5, 0.0, 0.432], ["N", 0.6667, 0.3333, 0.432], ["N", 0.8333, 0.6667, 0.432], ["N", 0.8333, 0.1667, 0.432], ["Ga", 0.0, 0.5, 0.3889], ["Ga", 0.1667, 0.8333, 0.3889], ["Ga", 0.0, 0.0, 0.3889], ["Ga", 0.1667, 0.3333, 0.3889], ["Ga", 0.3333, 0.6667, 0.3889], ["Ga", 0.3333, 0.1667, 0.3889], ["Ga", 0.5, 0.5, 0.3889], ["Ga", 0.6667, 0.8333, 0.3889], ["Ga", 0.5, 0.0, 0.3889], ["Ga", 0.6667, 0.3333, 0.3889], ["Ga", 0.8333, 0.6667, 0.3889], ["Ga", 0.8333, 0.1667, 0.3889], ["N", 0.1667, 0.6667, 0.3748], ["N", 0.3333, 1.0, 0.3748], ["N", 0.1667, 0.1667, 0.3748], ["N", 0.3333, 0.5, 0.3748], ["N", 0.5, 0.8333, 0.3748], ["N", 0.5, 0.3333, 0.3748], ["N", 0.6667, 0.6667, 0.3748], ["N", 0.8333, 1.0, 0.3748], ["N", 0.6667, 0.1667, 0.3748], ["N", 0.8333, 0.5, 0.3748], ["N", 0.0, 0.8333, 0.3748], ["N", 1.0, 0.3333, 0.3748], ["H", 0.3333, 1.0, 0.3524], ["H", 0.1667, 0.1667, 0.3524], ["H", 0.3333, 0.5, 0.3524], ["H", 0.5, 0.8333, 0.3524], ["H", 0.6667, 0.6667, 0.3524], ["H", 0.6667, 0.1667, 0.3524], ["H", 0.8333, 0.5, 0.3524], ["H", 0.0, 0.8333, 0.3524], ["H", 1.0, 0.3333, 0.3524], ["Ga", 0.9976, 0.4991, 0.9998], ["Ga", 0.1647, 0.8318, 0.9987], ["Ga", 0.9995, 0.9971, 0.9999], ["Ga", 0.1667, 0.3343, 0.0004], ["Ga", 0.3317, 0.6689, 0.9986], ["Ga", 0.331, 0.1654, 0.0002], ["Ga", 0.5009, 0.5, 0.0001], ["Ga", 0.6611, 0.8302, 0.0012], ["Ga", 0.4984, 0.9987, 0.9981], ["Ga", 0.6675, 0.3376, 0.9991], ["Ga", 0.8328, 0.6686, 0.9997], ["Ga", 0.8324, 0.1655, 0.0013], ["N", 0.1633, 0.666, 0.0137], ["N", 0.3303, 0.9989, 0.0134], ["N", 0.1659, 0.1665, 0.0139], ["N", 0.3339, 0.5011, 0.0135], ["N", 0.4974, 0.8346, 0.0145], ["N", 0.498, 0.3315, 0.0138], ["N", 0.6662, 0.6655, 0.0144], ["N", 0.8329, 0.9985, 0.0144], ["N", 0.6657, 0.1689, 0.013], ["N", 0.8317, 0.5016, 0.0138], ["N", 0.9998, 0.8318, 0.014], ["N", 0.0003, 0.333, 0.0143], ["Ga", 0.1664, 0.6668, 0.0566], ["Ga", 0.3329, 0.9994, 0.0565], ["Ga", 0.1666, 0.1666, 0.057], ["Ga", 0.3336, 0.5007, 0.0567], ["Ga", 0.4993, 0.8337, 0.057], ["Ga", 0.4998, 0.3331, 0.0569], ["Ga", 0.6669, 0.6665, 0.0572], ["Ga", 0.8335, 0.9997, 0.0572], ["Ga", 0.6659, 0.1668, 0.0565], ["Ga", 0.8331, 0.5003, 0.0568], ["Ga", 0.0003, 0.8329, 0.0569], ["Ga", 0.0003, 0.3335, 0.0571], ["N", 0.0, 0.5, 0.0713], ["N", 0.1667, 0.8333, 0.0713], ["N", 0.0, 0.0, 0.0713], ["N", 0.1667, 0.3333, 0.0713], ["N", 0.3333, 0.6667, 0.0713], ["N", 0.3333, 0.1667, 0.0713], ["N", 0.5, 0.5, 0.0713], ["N", 0.6667, 0.8333, 0.0713], ["N", 0.5, 0.0, 0.0713], ["N", 0.6667, 0.3333, 0.0713], ["N", 0.8333, 0.6667, 0.0713], ["N", 0.8333, 0.1667, 0.0713], ["Ga", 0.0, 0.5, 0.1143], ["Ga", 0.1667, 0.8333, 0.1143], ["Ga", 0.0, 0.0, 0.1143], ["Ga", 0.1667, 0.3333, 0.1143], ["Ga", 0.3333, 0.6667, 0.1143], ["Ga", 0.3333, 0.1667, 0.1143], ["Ga", 0.5, 0.5, 0.1143], ["Ga", 0.6667, 0.8333, 0.1143], ["Ga", 0.5, 0.0, 0.1143], ["Ga", 0.6667, 0.3333, 0.1143], ["Ga", 0.8333, 0.6667, 0.1143], ["Ga", 0.8333, 0.1667, 0.1143], ["N", 0.1667, 0.6667, 0.1284], ["N", 0.3333, 1.0, 0.1284], ["N", 0.1667, 0.1667, 0.1284], ["N", 0.3333, 0.5, 0.1284], ["N", 0.5, 0.8333, 0.1284], ["N", 0.5, 0.3333, 0.1284], ["N", 0.6667, 0.6667, 0.1284], ["N", 0.8333, 1.0, 0.1284], ["N", 0.6667, 0.1667, 0.1284], ["N", 0.8333, 0.5, 0.1284], ["N", 0.0, 0.8333, 0.1284], ["N", 1.0, 0.3333, 0.1284], ["Ga", 0.1667, 0.6667, 0.1715], ["Ga", 0.3333, 1.0, 0.1715], ["Ga", 0.1667, 0.1667, 0.1715], ["Ga", 0.3333, 0.5, 0.1715], ["Ga", 0.5, 0.8333, 0.1715], ["Ga", 0.5, 0.3333, 0.1715], ["Ga", 0.6667, 0.6667, 0.1715], ["Ga", 0.8333, 1.0, 0.1715], ["Ga", 0.6667, 0.1667, 0.1715], ["Ga", 0.8333, 0.5, 0.1715], ["Ga", 0.0, 0.8333, 0.1715], ["Ga", 1.0, 0.3333, 0.1715], ["N", 0.0, 0.5, 0.1856], ["N", 0.1667, 0.8333, 0.1856], ["N", 0.0, 0.0, 0.1856], ["N", 0.1667, 0.3333, 0.1856], ["N", 0.3333, 0.6667, 0.1856], ["N", 0.3333, 0.1667, 0.1856], ["N", 0.5, 0.5, 0.1856], ["N", 0.6667, 0.8333, 0.1856], ["N", 0.5, 0.0, 0.1856], ["N", 0.6667, 0.3333, 0.1856], ["N", 0.8333, 0.6667, 0.1856], ["N", 0.8333, 0.1667, 0.1856], ["Ga", 0.0, 0.5, 0.2287], ["Ga", 0.1667, 0.8333, 0.2287], ["Ga", 0.0, 0.0, 0.2287], ["Ga", 0.1667, 0.3333, 0.2287], ["Ga", 0.3333, 0.6667, 0.2287], ["Ga", 0.3333, 0.1667, 0.2287], ["Ga", 0.5, 0.5, 0.2287], ["Ga", 0.6667, 0.8333, 0.2287], ["Ga", 0.5, 0.0, 0.2287], ["Ga", 0.6667, 0.3333, 0.2287], ["Ga", 0.8333, 0.6667, 0.2287], ["Ga", 0.8333, 0.1667, 0.2287], ["N", 0.1667, 0.6667, 0.2427], ["N", 0.3333, 1.0, 0.2427], ["N", 0.1667, 0.1667, 0.2427], ["N", 0.3333, 0.5, 0.2427], ["N", 0.5, 0.8333, 0.2427], ["N", 0.5, 0.3333, 0.2427], ["N", 0.6667, 0.6667, 0.2427], ["N", 0.8333, 1.0, 0.2427], ["N", 0.6667, 0.1667, 0.2427], ["N", 0.8333, 0.5, 0.2427], ["N", 0.0, 0.8333, 0.2427], ["N", 1.0, 0.3333, 0.2427], ["H", 0.3333, 1.0, 0.2652], ["H", 0.1667, 0.1667, 0.2652], ["H", 0.3333, 0.5, 0.2652], ["H", 0.5, 0.8333, 0.2652], ["H", 0.6667, 0.6667, 0.2652], ["H", 0.6667, 0.1667, 0.2652], ["H", 0.8333, 0.5, 0.2652], ["H", 0.0, 0.8333, 0.2652], ["H", 1.0, 0.3333, 0.2652], ["O", 0.8544, 0.1806, 0.6555], ["Zr", 0.9847, 0.4567, 0.8089], ["O", 0.1316, 0.0126, 0.9024], ["O", 0.3366, 0.6787, 0.659], ["O", 0.8545, 0.8605, 0.9083], ["N", 0.1599, 0.7671, 0.8962], ["O", 0.7078, 0.3469, 0.7124], ["Zr", 0.3382, 0.824, 0.9333], ["O", 0.8659, 0.1977, 0.7096], ["Zr", 0.0007, 0.1608, 0.6834], ["N", 0.9157, 0.9817, 0.7153], ["N", 0.0039, 0.9905, 0.9577], ["Zr", 0.1578, 0.1654, 0.934], ["O", 0.5732, 0.3492, 0.9021], ["N", 0.4793, 0.0053, 0.9569], ["N", 0.1552, 0.4427, 0.7973], ["O", 0.281, 0.2999, 0.8244], ["Zr", 0.8254, 0.9739, 0.94], ["O", 0.4912, 0.4052, 0.7182], ["Zr", 0.9175, 0.646, 0.7457], ["Zr", 0.7138, 0.2064, 0.6809], ["O", 0.6021, 0.9099, 0.725], ["O", 0.0123, 0.8397, 0.7604], ["Er", 0.3937, 0.5308, 0.8087], ["O", 0.3646, 0.5079, 0.7579], ["Zr", 0.6876, 0.4967, 0.8099], ["O", 0.3279, 0.1712, 0.9571], ["O", 0.1771, 0.2367, 0.713], ["Zr", 0.6654, 0.2718, 0.8706], ["O", 0.2765, 0.3139, 0.8993], ["O", 0.1849, 0.0972, 0.7847], ["Zr", 0.4531, 0.4038, 0.8729], ["O", 0.0083, 0.6804, 0.7063], ["O", 0.6013, 0.6623, 0.7831], ["O", 0.7177, 0.516, 0.76], ["O", 0.8662, 0.6159, 0.9041], ["O", 0.3422, 0.5248, 0.8611], ["O", 0.4377, 0.1044, 0.7259], ["O", 0.7442, 0.345, 0.793], ["O", 0.9763, 0.1477, 0.9113], ["Zr", 0.3295, 0.4288, 0.6934], ["Zr", 0.2126, 0.5595, 0.7561], ["Zr", 0.5128, 0.816, 0.6843], ["O", 0.9664, 0.4635, 0.9605], ["O", 0.3419, 0.153, 0.6588], ["O", 0.1741, 0.3296, 0.9586], ["Zr", 0.3672, 0.1745, 0.8099], ["O", 0.3321, 0.7607, 0.7659], ["Er", 0.3529, 0.5224, 0.9338], ["O", 0.7385, 0.8668, 0.8587], ["O", 0.9407, 0.981, 0.8196], ["O", 0.7083, 0.9691, 0.7858], ["O", 0.65, 0.3499, 0.9578], ["O", 0.477, 0.0925, 0.7849], ["Zr", 0.3316, 0.0112, 0.6855], ["Zr", 0.1015, 0.0587, 0.7413], ["O", 0.7711, 0.6777, 0.7158], ["O", 0.5137, 0.7469, 0.8281], ["Zr", 0.244, 0.9556, 0.8764], ["Zr", 0.0719, 0.2035, 0.8072], ["O", 0.0328, 0.6574, 0.8226], ["Zr", 0.6888, 0.1368, 0.8024], ["O", 0.132, 0.4508, 0.9111], ["O", 0.1712, 0.3287, 0.6603], ["O", 0.4672, 0.8039, 0.9017], ["O", 0.792, 0.2841, 0.9033], ["O", 0.6599, 0.8358, 0.6583], ["O", 0.5118, 0.5043, 0.9591], ["Er", 0.6667, 0.4909, 0.683], ["O", 0.0218, 0.5138, 0.6567], ["Zr", 0.6002, 0.2864, 0.7513], ["O", 0.4253, 0.0647, 0.8985], ["Zr", 0.7154, 0.8218, 0.8129], ["O", 0.9896, 0.1394, 0.7643], ["N", 0.532, 0.0245, 0.6656], ["O", 0.145, 0.9638, 0.7069], ["O", 0.4791, 0.4711, 0.6599], ["N", 0.324, 0.6737, 0.9579], ["O", 0.7814, 0.4539, 0.848], ["Zr", 0.9892, 0.6308, 0.8682], ["O", 0.0428, 0.1866, 0.8542], ["O", 0.8198, 0.7042, 0.8099], ["O", 0.5017, 0.3507, 0.7852], ["O", 0.1839, 0.834, 0.6592], ["O", 0.8975, 0.2368, 0.8108], ["Zr", 0.8046, 0.0528, 0.742], ["O", 0.6668, 0.8335, 0.9612], ["Zr", 0.1444, 0.382, 0.8724], ["Zr", 0.4959, 0.173, 0.9374], ["O", 0.6747, 0.1416, 0.7528], ["O", 0.2577, 0.9877, 0.8322], ["O", 0.8408, 0.1554, 0.9603], ["O", 0.4838, 0.6348, 0.7064], ["O", 0.3416, 0.8376, 0.7077], ["Zr", 0.457, 0.9447, 0.7468], ["O", 0.1955, 0.5192, 0.7108], ["O", 0.9904, 0.9976, 0.6582], ["O", 0.5636, 0.5317, 0.8372], ["O", 0.637, 0.1182, 0.8439], ["N", 0.5507, 0.5785, 0.9008], ["Zr", 0.1543, 0.6488, 0.6833], ["O", 0.8354, 0.6729, 0.9581], ["O", 0.1563, 0.8263, 0.9569], ["O", 0.4909, 0.264, 0.8472], ["O", 0.0111, 0.8399, 0.8594], ["O", 0.8312, 0.6762, 0.6581], ["Er", 0.0479, 0.859, 0.8097], ["Zr", 0.0001, 0.8011, 0.9288], ["Zr", 0.9442, 0.979, 0.8703], ["O", 0.0349, 0.4699, 0.8555], ["Zr", 0.9428, 0.8328, 0.6889], ["O", 0.692, 0.3423, 0.6553], ["Zr", 0.5349, 0.7236, 0.8731], ["Zr", 0.6711, 0.5302, 0.9303], ["O", 0.0141, 0.5476, 0.7646], ["Zr", 0.568, 0.5853, 0.7423], ["Zr", 0.9449, 0.3255, 0.9326]]}, "definitions": "The barrier for holes is the channel's valence edge less the insulator's, and that for electrons is the insulator's conduction edge less the channel's. By our own rule, the glass's valence edge passes over one filled level for every 20 anions, which in oxides usually puts it 0.2 to 0.7 eV under the highest, and with nitrogen can put it further. Its conduction edge passes over up to as many empty levels that are spread over fewer than ten atoms.", "run_times": ["r²SCAN and HSE06 on the channel's crystal in our DFT code (4 atoms): 11 s on 16 vCPUs (Intel Xeon).", "melt, quench and vibrations of the glass with PET-MAD, 6 runs (100 atoms): 1,784 to 2,529 s each on 4 vCPUs (AMD EPYC).", "r²SCAN relaxation of the glass in our DFT code, 6 runs (100 atoms): 247 to 504 s each on 16 vCPUs (AMD EPYC, Intel Xeon).", "levels of the glass in our DFT code, once with HSE06 and twice with dielectric-dependent PBE0, 6 runs (100 atoms): 262 to 524 s each on 16 vCPUs (AMD EPYC, Intel Xeon).", "melt and quench of the insulator on the channel with PET-MAD, 10 runs (285 atoms): 792 to 3,002 s each on 16 vCPUs (AMD EPYC, Intel Xeon).", "r²SCAN relaxation of the stack in our DFT code, 10 runs (375 atoms): 328 to 836 s each on 16 vCPUs (AMD EPYC, Intel Xeon)."]}